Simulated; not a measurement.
{"formula": "CuZn2GaSe4", "space_group": "I-42m", "property": "Seebeck coefficient against doping and temperature", "of": {"carriers": "electrons"}, "method": {"name": "Boltzmann equation at a constant relaxation time, on HSE06's bands with spin–orbit coupling, as our own script fitted them to its levels and r²SCAN's", "program": "The DFT code and BoltzTraP2 26.3.1", "known_error": "In our tests on 16 doped crystals with gaps under 1 eV in r²SCAN, it missed 66 measured coefficients by 20 μV/K in the median, and nine in ten by under 70."}, "notes": ["BoltzTraP2 interpolated the bands from 134 k-points that symmetry leaves distinct, and misses further points near the edges by about 2 meV.", "Each mass is that of one parabolic band with as many electrons and the same conductivity or Seebeck coefficient.", "The values without an axis are for grains of all orientations side by side.", "While one sign of carrier conducts, the coefficient depends on how the relaxation time changes with energy, and not on its length. The second set of values has scattering in proportion to the density of states, which in doped crystals missed measurements by more, nearly always falling short, and sometimes had the wrong sign.", "The highest power factor is sought among the dopings of 10¹⁷ to 10²¹ per cm³ that give the coefficient the carriers' own sign, and leave the Fermi level within 0.5 eV of the gap.", "Doping only moves the Fermi level in the static crystal's bands, which is crude at 10²¹ per cm³. Phonon drag and polarons are left out, and whether the crystal can be so doped or so heated isn't calculated.", "The remaining notes are on the crystal's structure and ground state.", "r²SCAN puts Cu's and Ag's filled d levels too high, so such a compound's gap is typically 0.6 to 1.1 eV too narrow, and can close."], "caution": "Some of these results are doubtful; see the notes after them.", "values": {"net_doping_per_cm3": [1e+18, 1e+19, 1e+20, 1e+21], "seebeck_coefficient_microvolt_per_K": {"300 K": [-234, -82, -22, null], "600 K": [-324, -146, -45, null], "900 K": [-380, -194, -68, null]}, "seebeck_coefficient_with_scattering_by_density_of_states_microvolt_per_K": {"300 K": [-185, -49, -4, null], "600 K": [-268, -97, -9, null], "900 K": [-319, -136, -16, null]}, "seebeck_coefficient_by_axis_microvolt_per_K": {"a": {"300 K": [-234, -82, -22, null], "600 K": [-324, -146, -45, null], "900 K": [-380, -194, -69, null]}, "c": {"300 K": [-234, -82, -22, null], "600 K": [-324, -146, -44, null], "900 K": [-380, -193, -67, null]}}, "conductivity_over_relaxation_time_1e18_per_ohm_m_s": {"300 K": [0.21, 1.9, 13, null], "600 K": [0.19, 1.8, 13, null], "900 K": [0.18, 1.7, 12, null]}, "conductivity_over_relaxation_time_by_axis_1e18_per_ohm_m_s": {"a": {"300 K": [0.21, 1.9, 13, null], "600 K": [0.19, 1.8, 13, null], "900 K": [0.18, 1.7, 12, null]}, "c": {"300 K": [0.21, 1.9, 13, null], "600 K": [0.19, 1.8, 13, null], "900 K": [0.18, 1.7, 12, null]}}, "undoped_seebeck_coefficient_microvolt_per_K": {"900 K": -685}, "undoped_seebeck_coefficient_with_scattering_by_density_of_states_microvolt_per_K": {"900 K": -962}, "undoped_seebeck_coefficient_by_axis_microvolt_per_K": {"a": {"900 K": -688}, "c": {"900 K": -679}}, "undoped_conductivity_over_relaxation_time_1e18_per_ohm_m_s": {"900 K": 9.9e-05}, "undoped_conductivity_over_relaxation_time_by_axis_1e18_per_ohm_m_s": {"a": {"900 K": 9.9e-05}, "c": {"900 K": 9.9e-05}}, "undoped_carriers_of_each_sign_per_cm3": {"900 K": 470000000000000.0}, "fermi_level_above_the_conduction_band_bottom_eV": {"300 K": [0.0, 0.12, 0.47, null], "600 K": [-0.06, 0.1, 0.46, null], "900 K": [-0.15, 0.06, 0.44, null]}, "conductivity_mass_in_electron_masses": {"300 K": [0.14, 0.15, 0.22, null], "600 K": [0.15, 0.16, 0.22, null], "900 K": [0.16, 0.17, 0.23, null]}, "seebeck_mass_in_electron_masses": {"300 K": [0.13, 0.13, 0.16, null], "600 K": [0.13, 0.14, 0.16, null], "900 K": [0.14, 0.14, 0.17, null]}, "highest_power_factor_over_relaxation_time_1e10_W_per_m_K2_s": {"300 K": 1.4, "600 K": 3.9, "900 K": 6.9}, "doping_at_that_power_factor_per_cm3": {"300 K": 4e+18, "600 K": 1e+19, "900 K": 2e+19}, "seebeck_coefficient_at_that_power_factor_microvolt_per_K": {"300 K": -134, "600 K": -139, "900 K": -136}, "gap_of_these_bands_eV": 1.73}, "structure": {"cell": {"a": 5.641, "c": 11.197}, "sites": [["Cu", "2a", 0, 0, 0], ["Zn", "4d", 0, 0.5, 0.25], ["Ga", "2b", 0, 0, 0.5], ["Se", "8i", 0.2492, 0.2492, 0.1226]], "relaxed_in": "r²SCAN", "starting_structure": "a calculated one from the Materials Project"}, "ground_state": {"method": "r²SCAN", "program": "dft", "energy_above_hull_meV_per_atom": 4, "magnetic_order": "none"}, "notes_on_the_results": {"notes": ["The bands are r²SCAN's, corrected by a fit to HSE06's own levels at 36 k-points. Near the edges the fit misses a point that is left out of it by about 4 meV, on average.", "The bands have a gap of 1.73 eV, against a gap of 1.00 eV in r²SCAN with spin–orbit coupling.", "Within 0.3 eV of their bottom, the conduction bands have minima at Γ (one valley).", "The undoped values hang on the gap, and the coefficient above all on the assumption that electrons and holes have the same relaxation time. At 900 K they hold only for a perfect crystal, since a real one's defects can outnumber so few carriers. At 900 K the coefficient can be tens of μV/K off, since the sums count no state over 18 kT from the Fermi level. At 300 and 600 K the gap is too wide for the sums to give them.", "A null Seebeck coefficient at one doping is where the Fermi level would lie over 0.5 eV beyond the gap, which wasn't calculated."]}, "run_times": {"this_property": ["r²SCAN+SOC single point with band energies, 4 runs (8 atoms, 75 k-points): from 11 s (bands at 16 k-points) to 23 s (bands at 68 k-points) on 16 vCPUs, summing to 67 s.", "r²SCAN+SOC single point with band energies, 4 runs (8 atoms, 75 k-points): from 26 s (bands at 3 k-points) to 30 s (bands at 6 k-points) on 4 vCPUs (AMD EPYC), summing to 1.9 min.", "Gaussian-process model of a hybrid's correction to the bands, 3 runs: 1 s each on 4 vCPUs (AMD EPYC), summing to 3 s.", "HSE06+SOC single point with band energies, 2 runs (8 atoms, 3×3×3 k-mesh, light settings): 2.5 min (bands at 12 k-points) and 3.1 min (bands at 18 k-points) on 16 vCPUs (AMD EPYC).", "BoltzTraP2, band interpolation and Boltzmann transport (8 atoms, 10 bands, 134 irreducible k-points): 7 s on 4 vCPUs (AMD EPYC).", "BoltzTraP2, band interpolation and search for valleys (8 atoms, 10 bands, 134 irreducible k-points): 7 s on 4 vCPUs (AMD EPYC).", "Together these used 1.9 vCPU-hours."]}}